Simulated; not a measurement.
{"formula": "GaMoO3", "space_group": "C2/c", "property": "effective masses", "method": {"name": "r²SCAN+U without spin–orbit coupling or phonons, as the bare bands' conductivity masses, averaged over each edge's carriers at 300 K", "program": "The DFT code and BoltzTraP2 26.3.1"}, "notes": ["A carrier's mass is the harmonic mean over directions.", "The distance to the next band is the least at one k-point, among the states within 0.1 eV of the edge.", "The masses are averaged over magnetic domains.", "The moments are held in their order, which a real crystal may have lost at 300 K. Another order, even of nearly the same energy, can halve or double a heavy mass.", "These masses can depend strongly on the U, and with the same U two codes differed by a quarter in one of our tests. Real carriers in such a crystal may hop as small polarons, which are left out.", "The remaining notes are on the crystal's structure and ground state.", "The gap in r²SCAN+U may be too narrow, but a U on Mo or W can also open a gap in a crystal that is really a metal.", "r²SCAN+U can choose the wrong magnetic order, or give one to a crystal that really has none."], "caution": "Some of these results are doubtful; see the notes after them.", "values": {"electron_mass_mₑ": 0.44, "electron_masses_by_direction_mₑ": {"at 4° from the normal to the bc plane": 0.42, "along b": 0.45, "at 4° from c": 0.47}, "electron_density_of_states_mass_mₑ": 0.44, "effective_density_of_conduction_states_at_300_K_per_cm3": 7.2e+18, "distance_to_the_next_conduction_band_of_its_spin_eV": 0.92, "hole_mass_mₑ": 8.6, "hole_masses_by_direction_mₑ": {"at 7° from the normal to the bc plane": 7.0, "along b": 7.5, "at 7° from c": 14}, "hole_density_of_states_mass_mₑ": 8.6, "effective_density_of_valence_states_at_300_K_per_cm3": 6.3e+20, "distance_to_the_next_valence_band_of_its_spin_eV": 0.0}, "structure": {"cell": {"a": 10.967, "b": 9.061, "c": 5.73, "beta": 114.02}, "sites": [["Ga", "8f", 0.2029, 0.0814, 0.1859], ["Mo", "4e", 0, 0.4068, 0.25], ["Mo", "4e", 0, 0.7631, 0.25], ["O", "8f", 0.1081, 0.2515, 0.1519], ["O", "8f", 0.1114, 0.4129, 0.6647], ["O", "8f", 0.1476, 0.0665, 0.8333]], "relaxed_in": "r²SCAN+U (U = 2.7 eV on Mo)", "starting_structure": "a calculated one from the Alexandria database"}, "ground_state": {"method": "r²SCAN+U", "program": "dft", "energy_above_hull_meV_per_atom": 92, "magnetic_order": "antiferromagnetic"}, "notes_on_the_results": {"notes": ["The magnetic cell is twice as large as the crystal's primitive cell. That folds the bands, so the next band can be the same one, brought from another wavevector.", "The remaining notes are on the crystal's structure and ground state.", "The crystal lies 92 meV per atom above another structure of this formula, one from our own calculations in space group C2/m.", "In its magnetic order, a distortion strains the crystal by up to 0.8% and shifts atoms by up to 0.03 Å, which is averaged out in the structure that is given.", "A U works against bonds between atoms of Mo or W, and favours moments in their place: in our tests with r²SCAN, it removed the pairs of MoO₂'s measured structure, and took the real La₂Mo₂O₇ from 9 to 67 meV per atom above the hull. Here such atoms have moments and lie near enough to bond, so those moments, the structure and any gap may be false, and the crystal may seem more stable than it is."], "on_the_method": {"known_error": "We have no test on magnets or on bands as narrow as its holes', whose masses depend strongly on the functional and the U, and whose real carriers often hop as small polarons."}}, "run_times": {"this_property": ["r²SCAN+U single point with band energies, 6 runs (40 atoms, 72 k-points, spin-polarised): from 25 s (bands at 1 k-point) to 3.8 min (bands at 320 k-points) on 16 vCPUs (AMD EPYC), summing to 14 min.", "BoltzTraP2, band interpolation and Boltzmann transport (40 atoms, 8 bands, 563 irreducible k-points): 6 s on 4 vCPUs (AMD EPYC).", "Together these used 3.6 vCPU-hours."]}}